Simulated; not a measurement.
{"material": "amorphous Sb₅₆Te₂₉Se₁₅", "family": "selector and phase-change alloys", "design": {"base": "Sb", "second": "Te", "second_percent": 29, "third": "Se", "third_percent": 15, "fourth": null, "fourth_percent": 0}, "nominal_atomic_percent": {"Sb": 56.0, "Se": 15.0, "Te": 29.0}, "method": "A learned potential (a NEP) cooled 6 melts of about 100 atoms (starting temperature 1200 K) at 0.7 to 2.1 K/ps, under 0.3 GPa, and another, PET-MAD, annealed them. r²SCAN+rVV10 then relaxed each glass's atoms and volume at 0 K. The melts were cooled under a load, which was chosen to bring six trial glasses near their measured densities. So fast a quench leaves more disorder than a real glass has, and the composition may really crystallise or unmix. The cells were relaxed in r²SCAN+rVV10 at one k-point, without spin, first by VASP and then more tightly by our DFT code, which moved a cell's atoms by up to 0.72 Å. The density, the neighbours, the spectrum and HSE06's levels are our DFT code's, of the cells as it left them. The moduli, the formation energy and any dielectric constant are VASP's, of the cells as VASP had left them. A cell counts as relaxed if no force is over 0.15 eV/Å. A learned potential proposes how the ions follow a strain or a field, and directions in which it slides are pinned. That can leave one cell's modulus a fifth too high. The moduli are Voigt's averages, an upper bound. Neighbours are counted within 0.4 Å of the sum of their covalent radii but not across four-membered rings, and their means are over the atoms. The mean bond length averages each kind of bond's median. The formation energy is from the elements' crystals and molecules, whose runs had their own cutoff and k-meshes, with no correction. The electrons' responses are plain r²SCAN's. The spectrum is our DFT code's, of independent electrons on a 2×2×2 mesh, with the empty bands raised by HSE06's shift. Tauc's line is fitted where α is 100,000 to 400,000 per cm. The index is at 1550 nm, from that spectrum alone. The index leaves out the defects' absorption, below the Tauc gap or under 0.25 eV in r²SCAN. A nearly gapless cell's index can be a fifth from the others'. In plain r²SCAN the mean gap of the cells is 0.45 eV at Γ, but 0.23 eV on the spectrum's mesh, so a gap at Γ can overstate a cell's band gap.", "check_against_measurements": {"summary": "Against measurements on chalcogenide films and glasses, this method's mean error, and its root-mean-square error in a change, were: density 3% low and 4% (32 cases, and 1 with no value); Young's modulus 14% low and 20% (32 cases); index 7% high and 11% (18 cases); dielectric constant κ 4% high and 24% (8 cases, and 2 with no value); Tauc gap 22% low and 29% (27 cases). Over amorphous materials of all sorts, they were 1% high and 2% for 50 bond lengths, and 1% high and 13% for 53 coordination numbers. Between like materials the Tauc gap did no better than predicting no change. There were too few cases to judge dielectric constant κ. No formation energy or thermal conductivity was compared. The check didn't have our DFT code's relaxation, spectra and levels, so the errors with those are untested.", "properties": {"density": {"bar": "met", "least_change_taken_as_resolved": "10%"}, "Young's modulus": {"bar": "missed, with an error in a change of 20%, against a bar of 13% and 44% for predicting no change", "least_change_taken_as_resolved": "22%"}, "refractive index": {"bar": "missed, with an error in a change of 11%, against a bar of 3.5% and 22% for predicting no change", "least_change_taken_as_resolved": "13%"}, "mean bond length": {"bar": "missed, with an error in a change of 2.7% among films, against a bar of 2% and 22% for predicting no change", "least_change_taken_as_resolved": "4%"}, "mean coordination number": {"bar": "missed, with an error in a change of 13% (15% among films), against a bar of 10% and 69% for predicting no change", "least_change_taken_as_resolved": "17%"}}, "failed": {"Tauc gap, between like materials": "an error in a change of 29%, against a bar of 9% and 24% for predicting no change"}}, "density_g_per_cm3": {"mean": 5.836, "standard_error": 0.02, "cells": 6}, "youngs_modulus_gpa": null, "refractive_index": {"mean": 4.999, "standard_error": 0.108, "cells": 6}, "tauc_gap_ev": {"mean": 0.615, "standard_error": 0.036, "cells": 6}, "mean_coordination": {"mean": 2.68, "standard_error": 0.029, "cells": 6}, "mean_bond_length_angstrom": {"mean": 2.83, "standard_error": 0.003, "cells": 6}, "formation_energy_ev_per_atom": {"mean": -0.004, "standard_error": 0.002, "cells": 6}, "reuss_lower_bound_on_youngs_modulus_gpa": null, "neighbours": {"Sb": {"Sb": {"number": 1.5, "median_distance_angstrom": 2.905}, "Se": {"number": 0.545, "median_distance_angstrom": 2.637}, "Te": {"number": 1.083, "median_distance_angstrom": 2.875}}, "Se": {"Sb": {"number": 2.033, "median_distance_angstrom": 2.637}, "Te": {"number": 0.022, "median_distance_angstrom": 2.673}}, "Te": {"Sb": {"number": 2.092, "median_distance_angstrom": 2.875}, "Te": {"number": 0.034, "median_distance_angstrom": 2.995}}}, "spectrum": {"note": "Near and below the gap it includes the defect states that so fast a quench leaves. There one cell's transition can dominate, and so coarse a mesh can exaggerate it.", "photon_energy_ev": [0.1, 0.6, 1.1, 1.6, 2.1, 2.6, 3.1, 3.6], "epsilon_2": [0.0, 3.786, 9.441, 16.981, 21.029, 21.607, 19.562, 16.479]}, "each_cells_hse06_gap_between_levels_at_gamma_ev": [0.681, 0.747, 0.712, 0.381, 0.717, 0.508], "hse06_shift_of_the_spectrum_ev": 0.24, "each_cells_refractive_index": [5.403, 4.796, 5.191, 5.019, 4.843, 4.744], "notes_on_the_results": {"why_null": "Values of youngs_modulus_gpa and reuss_lower_bound_on_youngs_modulus_gpa that aren't known to be sound are left out.", "remarks": ["4 of the 6 melts showed Bragg peaks at first, and ended amorphous only when cooled again, faster.", "Cell 1 gave no response to a field. The electrons didn't reach self-consistency.", "Cell 2 gave no response to a field. As VASP had left it, its Born charges missed their sum rule by over 0.1 e an atom, as a stalled run's can, and it is left out.", "Cell 3 gave no response to a field. The electrons didn't reach self-consistency.", "Cell 4 gave no response to a field. As VASP had left it, its gap in r²SCAN is under 0.25 eV, which is too narrow for a finite field.", "HSE06's highest filled and lowest empty levels at Γ may be a defect's.", "HSE06's shift is how much further apart it puts the six levels on each side of the gap, on average, than r²SCAN does.", "Tauc's line is fitted to the cells' mean r²SCAN spectrum of independent electrons, raised by HSE06's shift, where α is 100,000 to 400,000 cm⁻¹.", "The cells that have a spectrum have a mean density of 5.836 g/cm³.", "These cells' mean spectrum absorbs at the index's wavelength (α is about 50,000 cm⁻¹), so that figure is the real part."]}, "run_times": ["melt and quench on a learned NEP in LAMMPS, and an anneal on PET-MAD-S 1.6, 6 runs (100 atoms): 879 to 1,200 s each on 4 vCPUs (AMD EPYC, Intel Xeon).", "r²SCAN+rVV10 relaxation in our DFT code, 6 runs (100 atoms): 94 to 240 s each on 8 vCPUs (AMD EPYC).", "r²SCAN optical spectrum and HSE06 levels in our DFT code, 6 runs (100 atoms): 135 to 349 s each on 16 vCPUs (AMD EPYC, Intel Xeon)."]}